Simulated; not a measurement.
{"formula": "CsV2Br6", "space_group": "C2/m", "property": "plasma frequency and Fermi velocity", "method": {"name": "r²SCAN+U+rVV10 (U = 1 eV on V)", "program": "The DFT code and BoltzTraP2 26.3.1", "known_error": "In our tests on 28 metals, its plasma frequencies missed the measured ones by 13% in the median and were mostly too high, most of all in the magnets Fe and FeSn, at 1.7 and 2.6 times the measured."}, "notes": ["BoltzTraP2 interpolated the bands from 1370 irreducible k-points. The sums over the Fermi surface are at 300 K, without spin–orbit coupling. The plasma frequency is Drude's, unscreened. All electrons are taken to have one mean free path λ, which isn't calculated. Correlations that make electrons heavier are left out.", "These figures depend on the U, and this method can leave a real Mott insulator metallic.", "These are the figures of the magnetic order that is given, and can change much with that order.", "The remaining notes are on the crystal's structure and ground state.", "r²SCAN+U+rVV10 can choose the wrong magnetic order, or give one to a crystal that really has none.", "With a U, an order of the d orbitals can distort a crystal far more than it really does."], "caution": "Some of these results are doubtful; see the notes after them.", "structure": {"cell": {"a": 6.662, "b": 11.561, "c": 8.143, "beta": 90.34}, "sites": [["Cs", "2a", 0, 0, 0], ["V", "4h", 0, 0.3329, 0.5], ["Br", "4i", 0.371, 0, 0.316], ["Br", "8j", 0.1815, 0.1815, 0.6807]], "relaxed_in": "r²SCAN+U+rVV10 (U = 1 eV on V)", "starting_structure": "a calculated one from the Alexandria database"}, "values": {"plasma_frequency_eV": 0.35, "rms_fermi_velocity_1e5_m_per_s": 0.74, "resistivity_times_mean_free_path_1e-16_ohm_m2": 336, "lowest_plasma_frequency_eV": 0.07, "highest_plasma_frequency_eV": 0.51, "resistivity_times_mean_free_path_along_best_axis_1e-16_ohm_m2": 162, "resistivity_times_mean_free_path_along_worst_axis_1e-16_ohm_m2": null, "spin_polarisation_of_current_percent": 100}, "ground_state": {"method": "r²SCAN+U+rVV10", "program": "dft", "energy_above_hull_meV_per_atom": 59, "magnetic_order": "ferromagnetic", "kind_of_order_is_decided_in_this_method": false}, "notes_on_the_results": {"notes": ["The plasma frequency is 0.51 eV along b, 0.32 along a and 0.07 along c, with a root mean square of 0.35.", "The resistivity times λ is 162 × 10⁻¹⁶ Ω m² along b, 405 at 2° from the normal to the bc plane and 3500 at 2° from c, with a harmonic mean of 336. A product of over 999 isn't given as a value, since it is only rough, and the k-mesh's noise can make it far too low.", "The mean plasma frequency is 0.35 eV for the majority spin and 0.00 eV for the minority spin, which add in squares. In these sums the two spins have 0.30 and 0.00 states per eV and atom. With one relaxation time, the current's spin polarisation is 100%, in favour of the majority spin.", "A plasma frequency under 0.2 eV may be mostly the k-mesh's noise.", "The remaining notes are on the crystal's structure and ground state.", "The crystal's structure is within 0.1 Å of space group P-31m.", "The crystal's relaxation began in space group P-31m with 9 atoms in the primitive cell, and didn't keep that symmetry.", "The magnetic order is undecided, since the lowest states are too close to rank with confidence.", "The crystal comes out as a metal with its U, which suits insulators: a U favours moments, and an order of charges or orbitals that would open a gap can be missed."]}, "run_times": {"this_property": ["r²SCAN+U+rVV10 single point with band energies, 8 runs (9 atoms, 360 k-points, spin-polarised): from 14 s (bands at 74 k-points) to 94 s (bands at 685 k-points) on 16 vCPUs, summing to 5.2 min.", "BoltzTraP2, band interpolation and Boltzmann transport, 4 runs (9 atoms, 3 bands): from 2 s (185 irreducible k-points) to 9 s (1,370 irreducible k-points) on 4 vCPUs (AMD EPYC), summing to 16 s.", "Together these used 84 vCPU-minutes."]}}